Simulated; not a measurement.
{"property": "capture of carriers at a defect's level", "host": "β-Ga₂O₃", "formula": "Ga2O3", "space_group": "C2/m", "defect": "Ti on a site of Ga next to an interstitial O", "symbol": "Ti_Ga–O_i", "level": "(0/-1)", "lies_on": "site 2 of Ga's 2 kinds (6 O at a mean 2.00 Å in the crystal)", "series": ["Capture at the levels of Ti_Ga–O_i in β-Ga₂O₃", "Capture at the (0/-1) level of Ti_Ga in β-Ga₂O₃, alone and with a neighbouring defect", "Capture at the (0/-1) level of O_i in β-Ga₂O₃, alone and with a neighbouring defect"], "method": "Every value is calculated by DFT, and not measured, in our plane-wave PAW DFT code. Each is under its method's name: the screened hybrid HSE06; DD-r²SCAN, which is r²SCAN with a share of 1/ε∞ = 0.265 of unscreened exact exchange; the middle-range hybrid HISS; or plain r²SCAN, whose gap is too narrow. The cell has 170 sites, on r²SCAN's lattice, with one mean-value k-point and smooth cutoffs centred on 510 eV (HSE06 and HISS) and 540 eV (DD-r²SCAN and r²SCAN). Each charge's start came from a search of many sites, shapes and spins in r²SCAN and HSE06, on an earlier build. HSE06 relaxed those starts. To find two states that a downhill path joins, one charge's structure is then given the other charge and relaxed. Each method relaxed both states at those spins, and followed each along the line through the minima, with closed shells kept unpolarised. Lower electronic states were searched for at both minima's structures, and not at the other points. The points take a looser SCF tolerance than the default, which moved a test's energy by under 0.2 meV. Where the carrier leaves its orbital on the defect, the difference of the two curves is extended as a straight line. Levels have Kumagai and Oba's correction (Phys. Rev. B 89, 195205), and count from that method's own band edges. The ions beyond the cell are added, as a second vibration that a point charge displaces, to the relaxation energies, Huang–Rhys factors, light, barriers and cross-sections. Cross-sections follow Alkauskas, Yan and Van de Walle (Phys. Rev. B 90, 075202), on each method's anharmonic curves. All take HSE06's electron–phonon coupling with the bands within 26 meV of the edge, uncorrected for the cell's charge, and a point charge's Sommerfeld factor at HSE06's harmonic mean mass. That analysis is by our own code. There is no spin–orbit coupling, dispersion term, vibrational entropy or narrowing of the gap by vibrations.", "lab_check": {"result": "This kind missed most of the marks that were set before it was compared with measurements. Only its levels passed. The figures are HSE06's, mostly for Si, Ge and GaN, and no gate oxide or silicon nitride was checked.", "levels": "Passed in HSE06 and DD-r²SCAN, and missed in the other two. 55 of 57 were found, and missed by 0.13 eV on average (10% of the gap), and by up to 0.67. DD-r²SCAN's missed by 0.13, HISS's by 0.18 and r²SCAN's by 0.28. Differences within a host missed by 0.14 eV, which is 90% of their mean size, though those over 0.2 eV had the right sign in 93% of pairs. The only three in oxides (Ga₂O₃ and ZnO) were all about 0.4 eV too shallow (34 to 71% of their depth). HSE06's gaps of GaN and AlN are 8% too narrow, and the other hybrids' 5 to 16% too wide. Oxides' gaps may be further off.", "relaxation_energies": "Missed. 20 were too large by 0.17 eV on average (53% of the measured mean), as an offset and not a factor, and the other hybrids' were larger still. In GaN about 0.07 eV of that comes from how the measured ones are defined. Changes within a host were good to 28%, and those over 0.1 eV had the right sign in 96% of pairs. Ten phonon energies were 37% too low, largely as they leave out the ions beyond the cell.", "light": "Missed. All 16 energies were too low, by 0.45 eV on average (17%; DD-r²SCAN's missed by 12% and HISS's by 11%) and by up to 1.3 in ZnO, though changes over 0.2 eV within a host all had the right sign. Ten widths in GaN were within 11% on average, but their order was unreliable.", "cross_sections": "Missed badly. 30 of 44 got a value. The 16 that release under three times their relaxation energy were off by a median factor of 10, and by up to 10⁵. The other 14 were off by a median factor of about 6,000, and by up to 10¹⁰ or more, nearly all too low, as were all 7 at attractive centres.", "barriers": "Missed. The cross-sections' own had a value for only 11, which missed by 0.02 eV on average, or as much as their size. Of the 16 classical barriers on the curves, 8 were under 0.1 eV, and the rest were 0.12 to 2.3 eV. So a high barrier or a small cross-section here doesn't show that the real capture is slow."}, "known_error": "A random sample, of 69 levels of 25 defects, was repeated in HSE06 in a cell about twice as large, at one k-point. In gaps over 2 eV the levels moved by 0.3% of the gap on average, the relaxation energies by 1.5% of their mean and the barriers by 5% of theirs. In narrower gaps those were 1.3%, 7% and 27%, the last mostly in a few cases. Cross-sections typically moved under twofold, but at worst by over 10⁵ (in Ge). By the later, fuller set of those repeats, about one in nine distances between the minima, and one in seven Huang–Rhys factors, moved by 10% or more. Searching 26 crossings in all coordinates changed their barriers by about 20% of their mean, and lowered 5 by over 0.1 eV. In a small cell, VASP's HSE06 repeated 172 sums of the two relaxation energies to 0.3% of their mean in the wider gaps, and to 0.5% in the narrower. In one more it ended in another electronic state, and was 55% higher. A barrier that rests on an extended curve is rough. Searching 61 defects again, with three times the random moves, found a lower state at 7 of their 183 stable charges (4%).", "definitions": "Q is the mass-weighted distance along the straight line from the higher charge's minimum (x = 0) to the lower's (x = 1). A charge's relaxation energy is its energy at the other's structure above its own minimum. Its phonon energy is from the cell's curvature along Q about that minimum, and its Huang–Rhys factor counts the phonons in its relaxation. A barrier on the curves is the least classical energy at which the two states meet, with the carrier at its band's edge. Tunnelling or a crossing off the line can make a real activation energy far lower, and a repulsive centre's field adds to it. Marcus's is (released − λ)²/4λ, for the mean relaxation energy λ, where the two are within twofold. A capture is inverted if it releases more than the final charge's relaxation energy. Light's energies are vertical ones, between the level and that band's edge. They're given where they lie in the gap and both charges keep the carrier on the defect, and don't show that it glows. A width is at half height, for a Gaussian. It takes one vibration along the line for all those in the cell, and so is narrower than they would give wherever soft and stiff ones both take part. A cross-section is for direct capture by many phonons alone, into one final structure, and is the coefficient over √(3kT/m), with the density-of-states mass. It leaves out capture through excited or hydrogen-like states, other vibrations, Auger capture and light, so a real one can be far larger. The carrier is taken to be in its band, though many oxides trap holes by themselves. A host's atom between the sites, with an empty site beside it, has sometimes just swung aside by about 1 Å, with its bonds whole. A small v is a vacancy.", "notes_with_values_in_HSE06_unless_they_name_another_method": ["In this host HSE06 traps a hole with no defect, about 0.24 eV from its band's edge. So a defect binds one only by as much as its level is deeper than that.", "Some of these results are doubtful; see the notes after them."], "band_gap_eV": {"HSE06": 4.21, "DD-r²SCAN": 5.54, "HISS": 5.39, "r²SCAN": 3.02}, "level_above_valence_band_eV": {"HSE06": 2.2, "DD-r²SCAN": 2.88, "HISS": 2.72, "r²SCAN": 1.44}, "distance_between_the_minima_u½Å": {"HSE06": 4.81, "DD-r²SCAN": 4.64, "HISS": 4.52, "r²SCAN": 5.14}, "longest_move_of_an_atom_Å": {"HSE06": 0.78, "DD-r²SCAN": 0.75, "HISS": 0.73, "r²SCAN": 0.83}, "part_of_each_relaxation_energy_from_ions_beyond_the_cell_eV": 0.3, "states": [{"charge": 0, "net_spin_μB": 1, "structure_in_HSE06": "One O lies between the sites, with 1 Ti at 1.92 Å, 4 O at 1.97 to 2.54 Å and 2 Ga at 2.01 to 2.40 Å. One Ti lies on a 6-fold site of Ga, with 7 O at 1.92 to 2.22 Å. Those two atoms are 1.92 Å apart.", "relaxation_energy_eV": {"HSE06": 1.46, "DD-r²SCAN": 1.59, "HISS": 1.65, "r²SCAN": 1.18}, "phonon_energy_meV": {"HSE06": 22, "DD-r²SCAN": 23, "HISS": 23, "r²SCAN": 21}, "Huang_Rhys_factor": {"HSE06": 57.0, "DD-r²SCAN": 60.0, "HISS": 62.0, "r²SCAN": 45.0}}, {"charge": -1, "net_spin_μB": 0, "structure_in_HSE06": "One O lies between the sites, with 1 Ti at 1.88 Å, 2 Ga at 1.92 to 1.93 Å and 4 O at 2.21 to 2.47 Å. One Ti lies 0.37 Å from a 6-fold site of Ga, with 7 O at 1.88 to 2.38 Å. Those two atoms are 1.88 Å apart.", "relaxation_energy_eV": {"HSE06": 2.17, "DD-r²SCAN": 2.32, "HISS": 2.37, "r²SCAN": 1.93}, "phonon_energy_meV": {"HSE06": 48, "DD-r²SCAN": 50, "HISS": 50, "r²SCAN": 48}, "Huang_Rhys_factor": {"HSE06": 42.0, "DD-r²SCAN": 45.0, "HISS": 45.0, "r²SCAN": 38.0}}], "electron_capture": {"reaction": "Ti_Ga–O_i(0) + e⁻ → Ti_Ga–O_i(-1)", "centre": "neutral", "energy_released_eV": {"HSE06": 2.01, "DD-r²SCAN": 2.66, "HISS": 2.67, "r²SCAN": 1.59}, "barrier_on_the_curves_eV": {"HSE06": 0.01, "DD-r²SCAN": 0.04, "HISS": 0.02, "r²SCAN": 0.05}, "Marcus's_barrier_eV": {"HSE06": 0.01, "DD-r²SCAN": 0.06, "HISS": 0.05, "r²SCAN": 0.0}, "emitted_light_eV": {"DD-r²SCAN": 0.33, "HISS": 0.3}, "absorbed_light_that_frees_the_carrier_eV": {"HSE06": 3.48, "DD-r²SCAN": 4.25, "HISS": 4.32, "r²SCAN": 2.76}, "direct_multiphonon_cross_section_at_300_K_cm²": {"HSE06": 3.5e-14, "DD-r²SCAN": 1.2e-14, "HISS": 1.7e-14, "r²SCAN": 1e-14}, "its_range_among_the_hybrids_in_decades": 0.5, "in_HSE06": {"coupling_eV_per_u½Å": 0.036, "coupling_taken_at": "Ti_Ga–O_i(-1)", "Sommerfeld_factor_at_300_K": 1.0, "coefficient_at_300_K_cm³_per_s": 7.8e-07, "cross_section_cm²": {"150 K": 5.5e-14, "450 K": 2.6e-14}, "its_activation_energy_near_300_K_eV": -0.02}}, "hole_capture": {"reaction": "Ti_Ga–O_i(-1) + h⁺ → Ti_Ga–O_i(0)", "centre": "attractive", "energy_released_eV": {"HSE06": 2.2, "DD-r²SCAN": 2.88, "HISS": 2.72, "r²SCAN": 1.44}, "barrier_rests_on_an_extended_curve_in": "HSE06 and r²SCAN", "barrier_on_the_curves_eV": {"HSE06": "0.2 to 0.3, by where the extension begins", "r²SCAN": 0.04}, "Marcus's_barrier_eV": {"HSE06": 0.02, "DD-r²SCAN": 0.11, "HISS": 0.06, "r²SCAN": 0.0}, "emitted_light_eV": {"HSE06": 0.73, "DD-r²SCAN": 1.29, "HISS": 1.07, "r²SCAN": 0.26}, "its_width_at_0_K_eV": {"HSE06": 0.44, "DD-r²SCAN": 0.46, "HISS": 0.47}, "absorbed_light_that_frees_the_carrier_eV": {"DD-r²SCAN": 5.21, "HISS": 5.09}, "doubts_on_the_cross_section": "An attractive centre often captures much faster through its hydrogen-like states. A value over 1.1e-14 cm² passes what s-wave scattering allows at 300 K, so it only shows that the capture is very fast.", "direct_multiphonon_cross_section_at_300_K_cm²": {"DD-r²SCAN": 4.2e-19, "HISS": 2.5e-17, "r²SCAN": 2.4e-13}, "its_range_among_the_hybrids_in_decades": 1.8, "in_HSE06": {"coupling_eV_per_u½Å": 0.012, "coupling_taken_at": "Ti_Ga–O_i(0)", "Sommerfeld_factor_at_300_K": 28.0}}, "agreement_between_methods": {"the_level_lies": {"in the gap's upper half": "HSE06, DD-r²SCAN and HISS", "in the gap's lower half": "r²SCAN"}, "the_lower_barrier_on_the_curves_is": {"the electron's": "DD-r²SCAN and HISS", "neither, within 0.05 eV or both too high": "r²SCAN"}, "the_electron's_capture_is": {"not inverted": "HSE06 and r²SCAN", "inverted": "DD-r²SCAN and HISS"}, "the_hole's_capture_is": {"inverted": "HSE06, DD-r²SCAN, HISS and r²SCAN"}, "range_of_λ_among_the_hybrids_as_percent_of_its_mean": 10}, "atoms_in_HSE06": {"orbital_that_takes_the_carrier": "By Löwdin's projections at x = 0.43 and one k-point, which can make like atoms differ, it has 52% on O1 (mostly p), 26% on O3 (mostly p) and 6% on O8 (mostly p), and 1% on the half of the atoms that is furthest from the defect.", "bonds_and_near_distances_that_change_most_Å_from_0_to_-1": ["Ga3–O1 2.809 → 1.921", "O1–O3 1.97 → 2.21", "O6–Ti1 2.182 → 2.376", "O7–Ti1 2.219 → 2.384", "O5–Ga5 2.062 → 2.178", "O2–Ga4 1.925 → 1.822", "Ga1–O1 2.010 → 1.925"], "columns": "atom | place at x = 0, in Å from the defect's middle | move to x = 1, in Å | moments at x = 0 and 1, in μB | Bader charges likewise", "nearest_atoms": ["O1 | -0.55 -0.28 0.74 | 0.26 0.61 0.41 | 0.58 0.00 | -0.89 -1.23", "Ti1 | 0.55 0.28 -0.74 | -0.07 0.04 0.17 | -0.01 0.00 | 2.41 2.38", "O2 | 0.37 1.94 0.23 | 0.18 0.17 -0.09 | 0.01 0.00 | -1.28 -1.28", "O3 | 0.96 -1.40 0.14 | -0.41 -0.05 0.00 | 0.30 0.00 | -1.11 -1.28", "O4 | 2.52 0.38 -0.62 | -0.03 -0.05 0.08 | 0.00 0.00 | -1.31 -1.32", "Ga1 | 0.69 -1.17 2.05 | -0.03 0.06 -0.04 | 0.00 0.00 | 2.02 2.01", "O5 | -1.28 0.37 -1.60 | 0.01 -0.04 0.11 | 0.00 0.00 | -1.33 -1.34", "O6 | 0.77 -1.17 -2.35 | -0.01 -0.05 0.00 | 0.00 0.00 | -1.35 -1.35", "O7 | 0.77 1.84 -2.30 | -0.01 0.04 -0.06 | 0.00 0.00 | -1.34 -1.35", "O8 | -2.52 0.40 1.56 | -0.13 -0.07 0.00 | 0.08 0.00 | -1.29 -1.32", "Ga2 | -2.63 0.33 -0.27 | -0.05 0.00 0.02 | 0.00 0.00 | 2.00 1.98", "Ga3 | 0.72 1.85 2.05 | -0.05 -0.09 -0.05 | 0.00 0.00 | 1.99 2.01", "Ga4 | 0.65 3.43 -0.96 | 0.06 0.07 -0.08 | 0.00 0.00 | 2.06 2.05", "Ga5 | -1.10 1.86 -3.01 | 0.03 0.02 0.00 | 0.00 0.00 | 2.05 2.05"]}, "curves_in_HSE06": {"columns": "x | Q in u½Å | the cell's energy in eV above its own minimum, of Ti_Ga–O_i(0) | of Ti_Ga–O_i(-1). Brackets mark a point that the curve leaves out, as one charge's electrons are changing their state there or before it, and a dash one that wasn't obtained.", "points": ["-1.13 | -5.42 | 2.598 | (3.789)", "-0.87 | -4.17 | 1.425 | 2.892", "-0.61 | -2.96 | 0.646 | 2.430", "-0.34 | -1.64 | 0.174 | 2.190", "0.00 | 0.00 | 0.000 | 1.875", "0.14 | 0.69 | 0.026 | 1.646", "0.29 | 1.38 | 0.098 | 1.354", "0.43 | 2.06 | 0.216 | 1.019", "0.57 | 2.75 | 0.379 | 0.672", "0.71 | 3.44 | 0.589 | 0.350", "0.86 | 4.13 | 0.850 | 0.103", "1.00 | 4.81 | 1.166 | 0.000", "1.17 | 5.65 | (1.675) | 0.230", "1.27 | 6.12 | – | 0.645", "1.38 | 6.62 | – | 1.459", "1.47 | 7.08 | – | 2.671"]}, "host_crystal": {"primitive_cell_Å": ["0.0000 3.0398 0.0000", "-1.3888 0.0000 5.6410", "6.1283 -1.5199 0.0022"], "supercell_matrix": [[-2, -2, -1], [-4, 1, 0], [1, -1, -2]], "nearest_image_Å": 12.6, "means_over_directions_in_r²SCAN": {"optical_permittivity": 3.78, "static_permittivity": 11.0, "mean_longitudinal_optical_phonon_meV": 80}, "masses_of_one_band_and_valley_in_HSE06": {"electron": {"density_of_states": 0.27, "harmonic_mean": 0.27}, "hole": {"density_of_states": 3.7, "harmonic_mean": 3.6}}}, "notes_on_the_results": {"notes_with_values_in_HSE06_unless_they_name_another_method": ["Ti_Ga–O_i(0) is never the lowest charge (a negative U), by at least 0.25 eV: +1 and -1 are equal at 2.44 eV from the valence band's edge.", "In HSE06, DD-r²SCAN, HISS and r²SCAN an atom moves by over 0.6 Å, so one straight vibration describes the change only roughly."]}, "run_times": ["HSE06 relaxation and search for lower electronic states in our DFT code, 3 runs (171 atoms): 24 to 34 s each on one H100.", "HSE06 in our DFT code: both charges' relaxations, the points of both curves, and the searches for lower electronic states (171 atoms): 230 s on one H100.", "HSE06 relaxation of the perfect supercell, and band edges in the primitive cell, in our DFT code (170 atoms): 19 s on one H200.", "HSE06 electron–phonon couplings with the band edges in our DFT code (171 atoms): 176 s on one H100.", "DD-r²SCAN in our DFT code: both charges' relaxations, the points of both curves, and the searches for lower electronic states (171 atoms): 343 s on one H100.", "DD-r²SCAN relaxation of the perfect supercell, and band edges in the primitive cell, in our DFT code (170 atoms): 17 s on one H200.", "HISS in our DFT code: both charges' relaxations, the points of both curves, and the searches for lower electronic states (171 atoms): 372 s on one H100.", "HISS relaxation of the perfect supercell, and band edges in the primitive cell, in our DFT code (170 atoms): 51 s on one H200.", "r²SCAN in our DFT code: both charges' relaxations, the points of both curves, and the searches for lower electronic states (171 atoms): 1,021 s on 32 vCPUs (Intel Xeon 6975P-C).", "r²SCAN relaxation of the perfect supercell, and band edges in the primitive cell, in our DFT code (170 atoms): 20 s on 32 vCPUs (AMD EPYC)."]}